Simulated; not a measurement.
{"series": "Ions by the loss of OEt from BClₙ(OEt), in the gas", "what_changes": "the number of Cl ligands, n", "about": "These values are gathered from the members' own records, and the series may have further members that aren't given here. A pair of members is compared in the methods that have both. The methods disagree on it if two put it in opposite orders, each by more than any stated margin, and it's otherwise too close to tell if one is within that margin. Signs are counted likewise. A percentage is null where the mean size is within the margin. Agreement between methods doesn't show that they're right.", "quantities": [{"quantity": "the threshold at 0 K of dissociative attachment, with the electron on what is lost, in eV", "methods_and_checks": ["A threshold is the least energy that an electron has to bring for the parts at rest, with no barrier or resonance calculated, and a negative one means that the step gives out energy. Single points in PySCF, in a triple-zeta basis with diffuse functions (quadruple zeta for CCSD(T)), on ωB97X-D3(BJ) structures, with a shared spin–orbit shift and, unless the value is vertical, zero-point energy. A member may never have been made. Each ion has the lowest form that any start reached. Other isomers weren't searched for, and may lie lower. Thresholds of attachment aren't checked against measurements."], "members": [{"member": "e⁻ + B(OEt) → B + OEt⁻", "ωB97M-V": 4.74, "PBE0-D3(BJ)": 4.63, "r²SCAN-D4": 4.53, "B2GP-PLYP-D3(BJ)": 4.6, "CCSD(T)": 4.54}, {"member": "e⁻ + BCl(OEt) → BCl + OEt⁻", "ωB97M-V": 2.44, "PBE0-D3(BJ)": 2.8, "r²SCAN-D4": 2.82, "B2GP-PLYP-D3(BJ)": 2.65, "CCSD(T)": 2.38}, {"member": "e⁻ + BCl2(OEt) → BCl2 + OEt⁻", "ωB97M-V": 4.3, "PBE0-D3(BJ)": 4.1, "r²SCAN-D4": 3.93, "B2GP-PLYP-D3(BJ)": 4.2, "CCSD(T)": 4.21}], "agreement": {"margin": 0.05, "all methods": {"on_each_member's_sign": {"agree": 3, "disagree": 0}, "on_each_pair's_order": {"agree": 3, "disagree": 0}}, "PBE0-D3(BJ) against ωB97M-V": {"on_each_member's_sign": {"agree": 3, "disagree": 0}, "on_each_pair's_order": {"agree": 3, "disagree": 0}, "mean_difference": 0.0167, "mean_absolute_difference_as_percent_of_the_mean_size": 5.8, "mean_absolute_difference_in_changes_between_members_as_percent_of_their_mean_size": 24.3}, "r²SCAN-D4 against ωB97M-V": {"on_each_member's_sign": {"agree": 3, "disagree": 0}, "on_each_pair's_order": {"agree": 3, "disagree": 0}, "mean_difference": -0.0667, "mean_absolute_difference_as_percent_of_the_mean_size": 8.4, "mean_absolute_difference_in_changes_between_members_as_percent_of_their_mean_size": 32.6}, "B2GP-PLYP-D3(BJ) against ωB97M-V": {"on_each_member's_sign": {"agree": 3, "disagree": 0}, "on_each_pair's_order": {"agree": 3, "disagree": 0}, "mean_difference": -0.01, "mean_absolute_difference_as_percent_of_the_mean_size": 3.9, "mean_absolute_difference_in_changes_between_members_as_percent_of_their_mean_size": 15.2}, "CCSD(T) against ωB97M-V": {"on_each_member's_sign": {"agree": 3, "disagree": 0}, "on_each_pair's_order": {"agree": 3, "disagree": 0}, "mean_difference": -0.117, "mean_absolute_difference_as_percent_of_the_mean_size": 3.0, "mean_absolute_difference_in_changes_between_members_as_percent_of_their_mean_size": 6.1}}}, {"quantity": "the threshold at 0 K of dissociative ionisation, in eV", "methods_and_checks": ["A threshold is the least energy that an electron has to bring for the parts at rest, with no barrier or resonance calculated, and a negative one means that the step gives out energy. Single points in PySCF, in a triple-zeta basis with diffuse functions (quadruple zeta for CCSD(T)), on ωB97X-D3(BJ) structures, with a shared spin–orbit shift and, unless the value is vertical, zero-point energy. A member may never have been made. Each ion has the lowest form that any start reached. Other isomers weren't searched for, and may lie lower. The check that follows covers only the members that are marked as within it. On 16 measured thresholds of dissociative ionisation (of halomethanes, three hydrides and three carbonyls), ωB97M-V is off by a mean of 0.25 eV (2.1%), which passes the limit of 3% that was set beforehand, as do its trends."], "members": [{"member": "e⁻ + B(OEt) → B⁺ + OEt + 2 e⁻", "note": "OEt keeps 1 imaginary mode, of up to 64i cm⁻¹, which pushing the atoms that way didn't remove.", "ωB97M-V": 14.53, "PBE0-D3(BJ)": 14.73, "r²SCAN-D4": 14.79, "B2GP-PLYP-D3(BJ)": 14.67, "CCSD(T)": 14.43}, {"member": "e⁻ + BCl(OEt) → BCl⁺ + OEt + 2 e⁻", "note": "OEt keeps 1 imaginary mode, of up to 64i cm⁻¹, which pushing the atoms that way didn't remove.", "ωB97M-V": 13.93, "PBE0-D3(BJ)": 13.97, "r²SCAN-D4": 13.86, "B2GP-PLYP-D3(BJ)": 13.99, "CCSD(T)": 14.03}, {"member": "e⁻ + BCl2(OEt) → BCl2⁺ + OEt + 2 e⁻", "note": "OEt keeps 1 imaginary mode, of up to 64i cm⁻¹, which pushing the atoms that way didn't remove.", "ωB97M-V": 13.05, "PBE0-D3(BJ)": 13.01, "r²SCAN-D4": 12.91, "B2GP-PLYP-D3(BJ)": 13.11, "CCSD(T)": 13.21}], "agreement": {"margin": 0.05, "all methods": {"on_each_member's_sign": {"agree": 3, "disagree": 0}, "on_each_pair's_order": {"agree": 3, "disagree": 0}}, "PBE0-D3(BJ) against ωB97M-V": {"on_each_member's_sign": {"agree": 3, "disagree": 0}, "on_each_pair's_order": {"agree": 3, "disagree": 0}, "mean_difference": 0.0667, "mean_absolute_difference_as_percent_of_the_mean_size": 0.7, "mean_absolute_difference_in_changes_between_members_as_percent_of_their_mean_size": 16.2}, "r²SCAN-D4 against ωB97M-V": {"on_each_member's_sign": {"agree": 3, "disagree": 0}, "on_each_pair's_order": {"agree": 3, "disagree": 0}, "mean_difference": 0.0167, "mean_absolute_difference_as_percent_of_the_mean_size": 1.1, "mean_absolute_difference_in_changes_between_members_as_percent_of_their_mean_size": 27.0}, "B2GP-PLYP-D3(BJ) against ωB97M-V": {"on_each_member's_sign": {"agree": 3, "disagree": 0}, "on_each_pair's_order": {"agree": 3, "disagree": 0}, "mean_difference": 0.0867, "mean_absolute_difference_as_percent_of_the_mean_size": 0.6, "mean_absolute_difference_in_changes_between_members_as_percent_of_their_mean_size": 5.4}, "CCSD(T) against ωB97M-V": {"on_each_member's_sign": {"agree": 3, "disagree": 0}, "on_each_pair's_order": {"agree": 3, "disagree": 0}, "mean_difference": 0.0533, "mean_absolute_difference_as_percent_of_the_mean_size": 0.9, "mean_absolute_difference_in_changes_between_members_as_percent_of_their_mean_size": 17.6}}}, {"quantity": "the threshold at 0 K of dissociative attachment, with the electron on what remains, in eV", "methods_and_checks": ["A threshold is the least energy that an electron has to bring for the parts at rest, with no barrier or resonance calculated, and a negative one means that the step gives out energy. Single points in PySCF, in a triple-zeta basis with diffuse functions (quadruple zeta for CCSD(T)), on ωB97X-D3(BJ) structures, with a shared spin–orbit shift and, unless the value is vertical, zero-point energy. A member may never have been made. Each ion has the lowest form that any start reached. Other isomers weren't searched for, and may lie lower. Thresholds of attachment aren't checked against measurements."], "members": [{"member": "e⁻ + B(OEt) → B⁻ + OEt", "note": "OEt keeps 1 imaginary mode, of up to 64i cm⁻¹, which pushing the atoms that way didn't remove.", "ωB97M-V": 5.96, "PBE0-D3(BJ)": 5.62, "r²SCAN-D4": 5.45, "B2GP-PLYP-D3(BJ)": 5.99, "CCSD(T)": 5.94}, {"member": "e⁻ + BCl(OEt) → BCl⁻ + OEt", "note": "OEt keeps 1 imaginary mode, of up to 64i cm⁻¹, which pushing the atoms that way didn't remove.", "ωB97M-V": 4.12, "PBE0-D3(BJ)": 4.14, "r²SCAN-D4": 4.12, "B2GP-PLYP-D3(BJ)": 4.32, "CCSD(T)": 4.16}, {"member": "e⁻ + BCl2(OEt) → BCl2⁻ + OEt", "note": "OEt keeps 1 imaginary mode, of up to 64i cm⁻¹, which pushing the atoms that way didn't remove.", "ωB97M-V": 4.42, "PBE0-D3(BJ)": 4.4, "r²SCAN-D4": 4.34, "B2GP-PLYP-D3(BJ)": 4.58, "CCSD(T)": 4.44}], "agreement": {"margin": 0.05, "all methods": {"on_each_member's_sign": {"agree": 3, "disagree": 0}, "on_each_pair's_order": {"agree": 3, "disagree": 0}}, "PBE0-D3(BJ) against ωB97M-V": {"on_each_member's_sign": {"agree": 3, "disagree": 0}, "on_each_pair's_order": {"agree": 3, "disagree": 0}, "mean_difference": -0.113, "mean_absolute_difference_as_percent_of_the_mean_size": 2.6, "mean_absolute_difference_in_changes_between_members_as_percent_of_their_mean_size": 19.6}, "r²SCAN-D4 against ωB97M-V": {"on_each_member's_sign": {"agree": 3, "disagree": 0}, "on_each_pair's_order": {"agree": 3, "disagree": 0}, "mean_difference": -0.197, "mean_absolute_difference_as_percent_of_the_mean_size": 4.1, "mean_absolute_difference_in_changes_between_members_as_percent_of_their_mean_size": 27.7}, "B2GP-PLYP-D3(BJ) against ωB97M-V": {"on_each_member's_sign": {"agree": 3, "disagree": 0}, "on_each_pair's_order": {"agree": 3, "disagree": 0}, "mean_difference": 0.13, "mean_absolute_difference_as_percent_of_the_mean_size": 2.7, "mean_absolute_difference_in_changes_between_members_as_percent_of_their_mean_size": 9.2}, "CCSD(T) against ωB97M-V": {"on_each_member's_sign": {"agree": 3, "disagree": 0}, "on_each_pair's_order": {"agree": 3, "disagree": 0}, "mean_difference": 0.0133, "mean_absolute_difference_as_percent_of_the_mean_size": 0.6, "mean_absolute_difference_in_changes_between_members_as_percent_of_their_mean_size": 3.3}}}]}